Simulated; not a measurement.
{"material": "amorphous SiO₂/largely crystalline HfO₂ with an oxide layer of 50% Lu and 50% Sr", "family": "dipole layers between amorphous silica and largely crystalline hafnia", "design": {"dopant": "Sr", "codopant": "Lu", "share": 50}, "added_cations_1e14_per_cm2": {"Lu": 3.63, "Sr": 3.63}, "method": "Learned potentials made this structure. NEP89 quenched the two films, and PET-MAD relaxed them, and then, with every mass set to 25 u, melted the middle of the stack at 5000 K, held it at 3200 K for 4.5 ps, cooled it to 1400 K in 9 ps and then to 100 K, and relaxed it. r²SCAN at 500 eV (PAW, Γ point, dipole correction) then relaxed it for up to 12 steps, towards 0.12 eV/Å. Atoms tagged 0 stayed where the potentials put them, and those tagged 2 moved as one body. The undoped stacks' and crystalline oxides' values were calculated beforehand in the DFT code, with the same PAW files. A threshold shift is the vacuum step of a blank, which is the same stack with a layer of HfO₂, less this stack's.", "check_against_measurements": "This method missed its check: for six elements, differences between mean shifts were 0.32 V off, where 0.25 was allowed and predicting no change gives 0.44. That supports a large change's direction, and not its size. The other quantities are unchecked. No measured shift was compared for Lu. Measured with Sr alone, in other stacks: the most negative of five caps of unknown dose (Kirsch et al., Applied Physics Letters, 2008), whose shifts were 0.25 to 0.6 V in size (Sivasubramani et al., VLSI Symposium 2007).", "limits": "There is no silicon channel, gate metal or fixed charge, and the layer was put at the interface by hand. The potentials have no explicit long-range electrostatics. PET-MAD's energies favour large dipoles more than r²SCAN's do, so it probably exaggerates differences between layers. The slab's free faces can set its gap. The melt's height is fixed by an assumed volume for each oxide, which the added thickness mostly repeats.", "note": "This is one small glass. Its step scatters from glass to glass by 0.6 to 1.2 V, depending on the layer, so only the mean of many is a prediction. A state's shares are as the DFT code divides it among the atoms, and another division would give other shares.", "zero_of_the_shifts": "The blank only adds HfO₂ to HfO₂, which should shift nothing, yet its vacuum step lies 0.26 ± 0.05 V from that of the stack with no layer, for an unknown cause. So the zero of these shifts is unsure by about that much, and those from the blank were mostly more negative than the measured ones.", "threshold_shift_of_all_cells_V": {"mean": -0.801, "standard_error": 0.08, "cells": 128, "mean_from_the_stack_with_no_layer": -0.537}, "r2SCAN": {"vacuum_step_hafnia_less_silica_eV": -1.474, "slab_gap_eV": 3.751, "highest_filled_state_shares": {"Si": 0.03, "O": 0.95, "Hf": 0.0, "Lu": 0.01, "Sr": 0.01}, "lowest_empty_state_shares": {"Si": 0.0, "O": 0.4, "Hf": 0.6, "Lu": 0.0, "Sr": 0.0}, "threshold_shift_V": -0.035, "largest_force_left_eV_per_angstrom": 0.106, "dopants": {"Lu": {"effective_coordination_number": 4.78, "oxygen_bond_angstrom": 2.195, "share_of_its_oxygens_on_Si": 0.69, "share_of_its_oxygens_on_Hf": 0.31}, "Sr": {"effective_coordination_number": 4.92, "oxygen_bond_angstrom": 2.526, "share_of_its_oxygens_on_Si": 0.56, "share_of_its_oxygens_on_Hf": 0.44}}, "Si_O_Si_bridges": 41, "oxygens_on_one_Si": 14, "O_O_bonds": 0}, "structure_from_the_learned_potentials": {"cell_angstrom": [10.5, 10.5, 29.0], "elements": "Si O O O O O O Si O Si O O Si O Si Si O O O O O O O Si O Si Si Si O Si O O Si O Si O O O Si Si O O O O O O Si Si O O O O O O Si Si O O O O O Si Si O O O O Si O Si O Si O Hf Hf O Hf Hf Hf O O Hf Hf O O Hf Hf O Hf O O O O O O O Hf O Hf Hf O O O Hf O O O O O O Hf O O Hf O O O Hf O O O Hf O O O Hf O Hf O O O O O O O Hf Hf O Hf Hf O O O O Lu O O O O Lu O Lu O Lu Sr O Sr Sr O O Sr O", "tags": "000101010101000101100110101010011100000101101001111000110010110010111110122221212221221211212122211112212211221111111222222112211121212112212111111111111111111111", "positions_angstrom": [[4.192, 7.309, 6.2], [10.113, 2.678, 6.876], [5.676, 0.878, 5.078], [5.292, 4.042, 11.736], [7.445, 2.252, 6.584], [3.744, 6.009, 11.675], [2.158, 2.069, 6.355], [4.826, 7.227, 11.828], [2.629, 6.923, 5.973], [1.536, 8.313, 12.302], [1.363, 6.406, 8.301], [0.237, 5.424, 10.504], [7.486, 5.762, 8.535], [6.693, 7.176, 8.422], [5.198, 10.013, 5.898], [8.251, 0.282, 9.69], [8.448, 8.192, 6.334], [7.675, 5.298, 10.089], [10.372, 8.47, 12.349], [10.499, 6.681, 5.933], [5.989, 3.708, 5.211], [1.364, 1.993, 10.782], [6.211, 6.459, 12.153], [3.377, 1.341, 7.151], [9.213, 10.194, 10.867], [1.363, 6.176, 6.673], [5.63, 9.266, 13.795], [5.959, 2.256, 5.961], [4.538, 8.265, 13.035], [1.162, 3.162, 7.037], [6.44, 9.789, 6.919], [1.958, 0.618, 15.002], [0.812, 6.73, 9.836], [7.974, 2.004, 15.819], [8.837, 1.728, 7.181], [5.156, 6.067, 5.841], [8.263, 9.516, 8.737], [6.666, 4.734, 7.581], [5.213, 7.354, 9.038], [0.307, 1.071, 15.22], [4.788, 8.552, 5.294], [1.847, 7.53, 10.891], [4.89, 5.721, 9.465], [4.737, 2.256, 7.061], [6.791, 0.526, 10.263], [1.644, 3.34, 8.592], [6.424, 5.077, 5.987], [6.579, 0.944, 11.818], [6.568, 10.139, 12.782], [3.277, 2.618, 13.249], [7.694, 2.033, 12.221], [8.926, 6.031, 7.851], [8.643, 1.626, 8.789], [3.774, 10.405, 6.567], [4.797, 2.81, 12.66], [7.687, 6.055, 11.605], [4.245, 7.67, 7.798], [7.83, 5.786, 5.486], [5.004, 8.117, 10.436], [1.404, 4.589, 6.35], [9.904, 10.252, 15.354], [9.476, 8.556, 10.995], [8.938, 6.659, 6.341], [8.978, 0.225, 6.569], [5.974, 1.932, 17.916], [2.813, 1.052, 8.648], [8.243, 7.573, 11.355], [2.392, 2.382, 9.625], [0.356, 2.073, 16.514], [4.297, 4.808, 10.681], [8.362, 4.996, 12.608], [8.029, 9.513, 7.127], [6.184, 9.71, 18.18], [9.578, 1.522, 23.495], [4.33, 9.356, 22.394], [0.831, 7.917, 23.918], [6.078, 1.521, 23.495], [0.946, 2.934, 18.163], [9.578, 6.772, 23.494], [4.337, 9.683, 20.183], [2.58, 8.239, 22.101], [7.827, 9.359, 22.397], [2.579, 6.768, 23.491], [4.301, 4.665, 20.1], [0.825, 5.476, 23.86], [0.829, 4.105, 22.392], [9.534, 5.196, 19.773], [7.824, 5.478, 23.867], [2.698, 0.547, 19.746], [0.957, 9.588, 20.263], [7.83, 2.671, 23.921], [4.707, 10.266, 14.724], [6.079, 2.991, 22.106], [6.12, 4.489, 18.128], [7.83, 7.92, 23.922], [4.328, 7.917, 23.92], [7.827, 4.108, 22.395], [8.056, 7.772, 16.826], [7.72, 8.273, 18.637], [6.196, 0.684, 19.611], [7.771, 9.652, 20.304], [2.579, 2.989, 22.1], [4.326, 2.668, 23.92], [4.346, 8.564, 18.324], [7.824, 0.229, 23.87], [9.567, 0.269, 21.91], [7.599, 4.521, 15.844], [4.176, 8.017, 16.455], [0.831, 2.667, 23.919], [2.574, 0.264, 21.909], [2.359, 5.58, 19.768], [9.518, 3.931, 18.181], [8.097, 6.636, 19.698], [4.348, 3.193, 18.297], [0.466, 6.586, 19.261], [5.806, 7.197, 18.786], [0.658, 1.543, 19.581], [0.829, 9.355, 22.393], [9.577, 8.243, 22.106], [6.074, 0.268, 21.91], [0.825, 0.226, 23.862], [4.328, 4.106, 22.393], [2.575, 5.514, 21.908], [8.12, 1.471, 19.166], [4.162, 3.386, 16.387], [6.079, 6.769, 23.494], [6.073, 5.518, 21.908], [6.247, 5.516, 19.804], [4.447, 1.74, 19.955], [2.894, 7.341, 19.076], [4.329, 0.226, 23.865], [2.392, 4.414, 18.193], [6.08, 8.242, 22.106], [2.721, 1.881, 18.161], [9.566, 5.518, 21.909], [7.667, 3.193, 17.338], [9.578, 0.274, 19.827], [9.578, 2.993, 22.106], [2.579, 1.519, 23.492], [1.036, 8.383, 18.441], [4.328, 5.475, 23.864], [1.122, 8.138, 16.52], [7.773, 4.218, 20.316], [0.808, 4.228, 20.282], [1.699, 1.24, 12.7], [9.606, 9.283, 18.457], [5.668, 2.774, 14.03], [3.479, 3.491, 10.181], [1.77, 7.657, 13.769], [7.785, 3.255, 14.089], [6.665, 8.395, 14.634], [3.929, 1.799, 15.177], [0.006, 1.902, 13.827], [2.681, 8.903, 15.218], [9.62, 3.478, 10.89], [2.625, 9.764, 18.157], [7.521, 10.232, 16.016], [6.111, 6.409, 16.012], [2.168, 9.787, 12.335], [5.033, 1.456, 11.807], [9.812, 7.872, 14.886], [10.208, 7.962, 9.687]]}, "structure_after_r2SCAN": {"cell_angstrom": [10.5, 10.5, 29.0], "elements": "Si O O O O O O Si O Si O O Si O Si Si O O O O O O O Si O Si Si Si O Si O O Si O Si O O O Si Si O O O O O O Si Si O O O O O O Si Si O O O O O Si Si O O O O Si O Si O Si O Hf Hf O Hf Hf Hf O O Hf Hf O O Hf Hf O Hf O O O O O O O Hf O Hf Hf O O O Hf O O O O O O Hf O O Hf O O O Hf O O O Hf O O O Hf O Hf O O O O O O O Hf Hf O Hf Hf O O O O Lu O O O O Lu O Lu O Lu Sr O Sr Sr O O Sr O", "tags": "000101010101000101100110101010011100000101101001111000110010110010111110122221212221221211212122211112212211221111111222222112211121212112212111111111111111111111", "positions_angstrom": [[4.192, 7.309, 6.2], [10.113, 2.678, 6.876], [5.676, 0.878, 5.078], [5.419, 4.042, 11.665], [7.445, 2.252, 6.584], [3.868, 6.006, 11.732], [2.158, 2.069, 6.355], [4.962, 7.219, 11.851], [2.629, 6.923, 5.973], [1.716, 8.334, 12.225], [1.363, 6.406, 8.301], [0.304, 5.502, 10.545], [7.486, 5.762, 8.535], [6.693, 7.176, 8.422], [5.198, 10.013, 5.898], [8.286, 0.276, 9.687], [8.448, 8.192, 6.334], [7.727, 5.312, 10.08], [10.56, 8.531, 12.3], [10.499, 6.681, 5.933], [5.989, 3.708, 5.211], [1.441, 2.002, 10.8], [6.352, 6.459, 12.151], [3.377, 1.341, 7.151], [9.279, 10.212, 10.844], [1.363, 6.176, 6.673], [5.897, 9.264, 13.776], [5.959, 2.256, 5.961], [4.74, 8.282, 13.071], [1.162, 3.162, 7.037], [6.44, 9.789, 6.919], [2.279, 0.623, 14.951], [0.886, 6.778, 9.828], [8.36, 2.015, 15.75], [8.837, 1.728, 7.181], [5.156, 6.067, 5.841], [8.263, 9.516, 8.737], [6.666, 4.734, 7.581], [5.213, 7.354, 9.038], [0.634, 1.052, 15.189], [4.788, 8.552, 5.294], [1.995, 7.562, 10.804], [4.883, 5.728, 9.451], [4.737, 2.256, 7.061], [6.826, 0.518, 10.258], [1.644, 3.34, 8.592], [6.424, 5.077, 5.987], [6.734, 0.959, 11.812], [6.812, 10.143, 12.756], [3.524, 2.706, 13.331], [7.889, 2.037, 12.132], [8.926, 6.031, 7.851], [8.643, 1.626, 8.789], [3.774, 10.405, 6.567], [5.024, 2.865, 12.694], [7.825, 6.064, 11.586], [4.245, 7.67, 7.798], [7.83, 5.786, 5.486], [5.069, 8.107, 10.454], [1.404, 4.589, 6.35], [10.256, 10.215, 15.269], [9.595, 8.593, 10.993], [8.938, 6.659, 6.341], [8.978, 0.225, 6.569], [6.393, 2.011, 17.818], [2.813, 1.052, 8.648], [8.393, 7.579, 11.362], [2.433, 2.395, 9.617], [0.693, 2.025, 16.504], [4.357, 4.81, 10.69], [8.523, 4.997, 12.561], [8.029, 9.513, 7.127], [6.618, 9.792, 17.993], [10.038, 1.628, 23.332], [4.79, 9.461, 22.231], [1.291, 8.022, 23.756], [6.539, 1.626, 23.333], [1.388, 3.01, 18.049], [10.038, 6.877, 23.331], [4.815, 9.781, 20.012], [3.04, 8.344, 21.939], [8.288, 9.464, 22.234], [3.039, 6.874, 23.328], [4.757, 4.76, 19.95], [1.286, 5.581, 23.698], [1.289, 4.21, 22.23], [9.991, 5.289, 19.614], [8.284, 5.584, 23.705], [3.144, 0.633, 19.577], [1.407, 9.674, 20.109], [8.29, 2.776, 23.758], [5.019, 10.308, 14.7], [6.539, 3.096, 21.943], [6.593, 4.566, 18.001], [8.29, 8.025, 23.759], [4.788, 8.022, 23.757], [8.287, 4.214, 22.233], [8.457, 7.791, 16.688], [8.147, 8.357, 18.473], [6.61, 0.745, 19.462], [8.215, 9.75, 20.144], [3.039, 3.094, 21.938], [4.787, 2.773, 23.757], [4.78, 8.641, 18.135], [8.284, 0.335, 23.707], [10.027, 0.375, 21.748], [8.062, 4.549, 15.742], [4.546, 8.02, 16.307], [1.291, 2.772, 23.756], [3.034, 0.37, 21.746], [2.805, 5.677, 19.608], [9.985, 4.022, 18.036], [8.551, 6.722, 19.526], [4.793, 3.314, 18.19], [0.93, 6.656, 19.097], [6.238, 7.29, 18.653], [1.134, 1.619, 19.452], [1.289, 9.46, 22.23], [10.038, 8.349, 21.943], [6.534, 0.374, 21.747], [1.286, 0.332, 23.7], [4.789, 4.212, 22.23], [3.036, 5.62, 21.746], [8.572, 1.554, 19.0], [4.646, 3.55, 16.285], [6.539, 6.874, 23.332], [6.533, 5.623, 21.745], [6.711, 5.615, 19.651], [4.862, 1.834, 19.83], [3.344, 7.44, 18.948], [4.789, 0.331, 23.702], [2.84, 4.491, 18.061], [6.54, 8.347, 21.944], [3.189, 1.951, 17.943], [10.026, 5.624, 21.746], [8.123, 3.226, 17.252], [10.023, 0.348, 19.658], [10.038, 3.098, 21.943], [3.039, 1.625, 23.33], [1.489, 8.46, 18.296], [4.788, 5.58, 23.701], [1.545, 8.16, 16.395], [8.238, 4.311, 20.162], [1.262, 4.307, 20.124], [1.995, 1.276, 12.694], [10.05, 9.342, 18.317], [5.974, 2.823, 14.005], [3.515, 3.507, 10.179], [1.988, 7.617, 13.651], [8.126, 3.252, 14.025], [6.942, 8.365, 14.554], [4.233, 1.852, 15.241], [0.307, 1.924, 13.829], [3.042, 8.901, 15.017], [9.766, 3.487, 10.785], [3.071, 9.85, 17.998], [7.9, 10.246, 15.811], [6.457, 6.361, 15.894], [2.41, 9.783, 12.322], [5.19, 1.467, 11.891], [10.197, 7.79, 14.84], [10.312, 8.027, 9.668]]}, "run_times": ["melt and quench of 2 cells with the learned potential PET-MAD, 64 runs (162 atoms): 1,963 to 6,374 s each on 4 vCPUs (AMD EPYC, Intel Xeon).", "r²SCAN relaxation, 128 runs (162 atoms): 132 to 959 s each on 16 vCPUs (AMD EPYC, Intel Xeon).", "HSE06 single point, 4 runs (162 atoms): 443 to 1,154 s each on 16 vCPUs (AMD EPYC, Intel Xeon)."]}